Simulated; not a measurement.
{"formula": "Ag2CuMgCl6", "space_group": "P1", "property": "magnetic ground state among collinear orders", "method": {"name": "r²SCAN", "program": "dft", "known_error": "On insulators without a U in our tests, it told rightly whether a magnet has a net moment or is an antiferromagnet in 124 of 135, missed measured ordered moments by 0.4 μB on average, and gave an order to 9 of 22 that really have none. Its competing phases and elements may have used any of our builds. Put on one zero, their energies agreed within 0.13 meV per atom in nine of ten, but about one magnetic run in fifty ended in another state."}, "notes": ["The moments are spins alone, and a site's is that within a sphere whose radius is about 0.4 of its atom's shortest bond.", "A label such as Cl1 counts that element's sites, in the structure's order.", "r²SCAN binds monovalent Cu in halides too weakly against divalent Cu and the metal, by 0.3 to 0.5 eV for each Cu atom in our tests against measurement. So it makes the real CuCl, CuBr and CuI unstable, and halides with less Cu too stable."], "caution": "Some of these results are doubtful; see the notes after them.", "values": {"magnetic_order": "antiferromagnetic", "kind_of_order_is_decided_in_this_method": true, "net_moment_μB_per_formula_unit": 0.0, "site_moments_μB": {"Cu": [0.55, -0.55], "Cl1": [0.06, -0.06], "Cl2": [0.07, -0.07], "Cl3": [0.07, -0.07], "Cl4": [0.07, -0.07]}, "list_of_orders": [{"order": "the ground state's order (spins opposed in none of the Cu–Cu pairs at 6.42 Å, all at 6.58 Å and all at 6.64 Å)", "energy_meV_per_magnetic_atom": -1.4}, {"order": "spins opposed in none of the Cu–Cu pairs at 6.42 Å, all at 6.58 Å and none at 6.64 Å", "energy_meV_per_magnetic_atom": -1.0}, {"order": "spins opposed in all of the Cu–Cu pairs at 6.42 Å, none at 6.58 Å and all at 6.64 Å", "energy_meV_per_magnetic_atom": -0.7}, {"order": "spins opposed in all of the Cu–Cu pairs at 6.42 Å, all at 6.58 Å and all at 6.64 Å", "energy_meV_per_magnetic_atom": -0.6}, {"order": "parallel spins", "energy_meV_per_magnetic_atom": 0}]}, "structure": {"cell": {"a": 6.425, "b": 6.644, "c": 6.579, "alpha": 62.9, "beta": 63.15, "gamma": 90.09}, "sites": [["Ag", "1a", 0, 0, 0], ["Ag", "1a", 0.4863, 0.4949, 0.0175], ["Cu", "1a", 0.2754, 0.8498, 0.4536], ["Mg", "1a", 0.7763, 0.3504, 0.4511], ["Cl", "1a", 0.0443, 0.0971, 0.3204], ["Cl", "1a", 0.1611, 0.6197, 0.3248], ["Cl", "1a", 0.3981, 0.1013, 0.5574], ["Cl", "1a", 0.5173, 0.6196, 0.568], ["Cl", "1a", 0.6615, 0.1353, 0.9133], ["Cl", "1a", 0.8922, 0.5987, -0.0136]], "relaxed_in": "r²SCAN", "starting_structure": "a calculated one from the Alexandria database"}, "ground_state": {"method": "r²SCAN", "program": "dft", "energy_above_hull_meV_per_atom": 56}, "notes_on_the_results": {"notes": ["By their coarse meshes of k-points, the list's energies can be several meV off.", "Spins are parallel out to 6.42 Å, and opposed in all of the Cu–Cu pairs at 6.58 Å and in all at 6.64 Å. The spins form alternating (011) layers, 5.4 Å apart. With its spins parallel, the net moment is 1.00 μB per formula unit, which counts the spin outside the spheres too.", "This is the lowest state found from nine collinear starts. The list's distances and energies, per Cu, are from rougher runs with fewer k-points, on the structure relaxed from parallel spins. With the full k-points, and relaxed only where that promised a gain, this state lies 1.4 meV per Cu below parallel spins. Relaxing this order promised next to no gain, so its structure is the one to which the parallel start relaxed. The list leaves out further states, from −0.6 up.", "Without a U, the gap in r²SCAN of a compound with moments on an open d shell can be several times too narrow."]}}